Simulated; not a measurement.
{"formula": "Ti2Pd9Zn", "space_group": "P4/mmm", "property": "Bader charges", "method": {"name": "r²SCAN, with Bader's analysis of the density", "program": "our DFT code", "known_error": "In our tests on over 100 crystals, our DFT code's and VASP's mean charges of an element differed by 0.01 e in the median, and by about 0.3 e at most, in perchlorates, where our DFT code's match a calculation with all the electrons."}, "notes": ["Sites are numbered by element in the order of the structure's list, and are given only where an element's atoms differ by 0.05 e or more.", "A Bader charge is not an oxidation state: in a salt it's usually smaller, and in an alloy it also counts how the atoms share the space.", "Our own script averages the atoms' charges, and gives any maximum of the density on a bond between two like atoms of a non-metal or metalloid to those atoms.", "Electrons between the atoms, as in an electride, count as an atom's unless the density has a maximum there."], "structure": {"cell": {"a": 3.902, "c": 11.592}, "sites": [["Ti", "2g", 0, 0, 0.3263], ["Pd", "1c", 0.5, 0.5, 0], ["Pd", "2e", 0, 0.5, 0.5], ["Pd", "2h", 0.5, 0.5, 0.335], ["Pd", "4i", 0, 0.5, 0.1693], ["Zn", "1a", 0, 0, 0]], "relaxed_in": "r²SCAN", "starting_structure": "a calculated one from the Alexandria database"}, "values": {"mean_charges_e": {"Ti": 1.59, "Pd": -0.41, "Zn": 0.52}, "charges_of_unlike_sites_e": {"Pd1": -0.24, "Pd2": -0.49, "Pd3": -0.48, "Pd4": -0.38}, "mean_basin_volumes_Å3": {"Ti": 9.5, "Pd": 16.2, "Zn": 11.6}}, "ground_state": {"method": "r²SCAN", "program": "our DFT code", "energy_above_hull_meV_per_atom": 3, "magnetic_order": "none"}, "run_times": {"this_property": ["Our DFT code, r²SCAN single point with Bader charges (12 atoms, 486 k-points): 33 s on 4 vCPUs (AMD EPYC)."]}}